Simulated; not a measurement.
{"formula": "ZrRu4Ga3", "space_group": "R-3m", "property": "electric field gradients and quadrupole couplings", "method": {"name": "r²SCAN", "program": "dft", "known_error": "In our tests on 74 crystals, 83 quadrupole couplings of various elements lay typically 10% from the measured ones, and within 25% four times in five, though small ones can be far off."}, "notes": ["The gradients are for atoms at rest. Vzz is the tensor's principal value of largest size. A coupling is the size of eQVzz/h, for the isotope's tabulated quadrupole moment Q (Stone, IAEA, INDC(NDS)-0833, 2021). A site's number counts its element's sites in the structure's order."], "caution": "Some of these results are doubtful; see the notes after them.", "values": {"sites": {"Zr": {"Vzz_1e21_V_per_m2": 0.49, "asymmetry": 0.0, "isotope": "91Zr", "quadrupole_coupling_size_MHz": 2.07, "highest_NQR_line_MHz": 0.62}, "Ru1": {"Vzz_1e21_V_per_m2": 0.99, "asymmetry": 0.0, "isotope": "101Ru", "quadrupole_coupling_size_MHz": 11.0, "highest_NQR_line_MHz": 3.29}, "Ru2": {"Vzz_1e21_V_per_m2": 0.84, "asymmetry": 0.0, "isotope": "101Ru", "quadrupole_coupling_size_MHz": 9.34, "highest_NQR_line_MHz": 2.8}, "Ga1": {"Vzz_1e21_V_per_m2": -1.84, "asymmetry": 0.0, "Vzz_axis": "along c (towards a neighbouring Ru)", "isotope": "69Ga", "quadrupole_coupling_size_MHz": 7.63, "highest_NQR_line_MHz": 3.81}, "Ga2": {"Vzz_1e21_V_per_m2": -0.23, "asymmetry": 0.0, "Vzz_axis": "along c (towards a neighbouring Ru)", "isotope": "69Ga", "quadrupole_coupling_size_MHz": 0.967, "highest_NQR_line_MHz": 0.484}}}, "structure": {"cell": {"a": 4.358, "c": 21.054}, "sites": [["Zr", "3a", 0, 0, 0], ["Ru", "6c", 0, 0, 0.13], ["Ru", "6c", 0, 0, 0.3791], ["Ga", "3b", 0, 0, 0.5], ["Ga", "6c", 0, 0, 0.2524]], "relaxed_in": "r²SCAN", "starting_structure": "a calculated one from the Alexandria database"}, "ground_state": {"method": "r²SCAN", "program": "dft", "energy_above_hull_meV_per_atom": 10, "magnetic_order": "none", "kind_of_order_is_decided_in_this_method": false}, "notes_on_the_results": {"notes": ["By Löwdin's projections, Ga1's p orbital along the axis of Vzz holds 0.76 electrons, and the two across it 0.74 each on average; Ga2's p orbital along the axis of Vzz holds 0.75 electrons, and the two across it 0.76 each on average. These counts move charge from anions to cations, so they compare only between sites with like neighbours, and to about 0.03 electron. In our tests an imbalance of under 0.2 electron followed the gradient poorly.", "At Zr, Ru1 and Ru2, a coarser mesh of k-points may change the gradient by up to a quarter, or by 0.04 × 10²¹ V/m² where it is small."]}, "run_times": {"this_property": ["r²SCAN single point with electric field gradients (8 atoms, 4,000 k-points): 20 s on 16 vCPUs (AMD EPYC).", "r²SCAN single point with electric field gradients (8 atoms, 1,728 k-points): 26 s on 4 vCPUs (AMD EPYC).", "r²SCAN single point (8 atoms, 864 k-points): 18 s on 4 vCPUs (Intel Xeon).", "Together these used 8.3 vCPU-minutes."]}}